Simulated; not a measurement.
{"formula": "Pd7In5", "space_group": "C2/m", "property": "plasma frequency and Fermi velocity", "method": {"name": "r²SCAN", "program": "The DFT code and BoltzTraP2 26.3.1", "known_error": "In our tests on 28 metals, its plasma frequencies missed the measured ones by 13% in the median and were mostly too high, most of all in the magnets Fe and FeSn, at 1.7 and 2.6 times the measured."}, "notes": ["BoltzTraP2 interpolated the bands from 1965 irreducible k-points. The sums over the Fermi surface are at 300 K, without spin–orbit coupling. The plasma frequency is Drude's, unscreened. All electrons are taken to have one mean free path λ, which isn't calculated. Correlations that make electrons heavier are left out."], "values": {"plasma_frequency_eV": 5.84, "rms_fermi_velocity_1e5_m_per_s": 8.26, "resistivity_times_mean_free_path_1e-16_ohm_m2": 12.5, "lowest_plasma_frequency_eV": 4.95, "highest_plasma_frequency_eV": 6.72, "resistivity_times_mean_free_path_along_best_axis_1e-16_ohm_m2": 10.0, "resistivity_times_mean_free_path_along_worst_axis_1e-16_ohm_m2": 15.8}, "structure": {"cell": {"a": 7.626, "b": 4.602, "c": 12.342, "beta": 100.32}, "sites": [["Pd", "2a", 0, 0, 0], ["Pd", "4i", 0.1803, 0, 0.5832], ["Pd", "4i", 0.253, 0, 0.8351], ["Pd", "4i", 0.4548, 0, 0.2861], ["In", "2d", 0, 0.5, 0.5], ["In", "4i", 0.1153, 0, 0.2939], ["In", "4i", 0.3599, 0, 0.0716]], "relaxed_in": "r²SCAN", "starting_structure": "a calculated one from the Alexandria database"}, "ground_state": {"method": "r²SCAN", "program": "dft", "energy_above_hull_meV_per_atom": 98, "magnetic_order": "none"}, "notes_on_the_results": {"notes": ["The plasma frequency is 6.72 eV along b, 5.73 at 4° from the normal to the bc plane and 4.95 at 4° from c, with a root mean square of 5.84. On their own k-mesh, these sums have 0.34 states per eV and atom at the Fermi level.", "The resistivity times λ is 10.0 × 10⁻¹⁶ Ω m² along b, 12.9 normal to the bc plane and 15.8 along c, with a harmonic mean of 12.5."]}, "run_times": {"this_property": ["r²SCAN single point with band energies, 8 runs (12 atoms, 200 k-points): from 22 s (bands at 102 k-points) to 58 s (bands at 982 k-points) on 16 vCPUs (Intel Xeon), summing to 5.6 min.", "BoltzTraP2, band interpolation and Boltzmann transport, 4 runs (12 atoms, 7 bands): from 10 s (102 irreducible k-points) to 30 s (1,965 irreducible k-points) on 4 vCPUs (AMD EPYC), summing to 68 s.", "Together these used 94 vCPU-minutes."]}}